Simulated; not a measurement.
{"formula": "Rb2USb3O12", "space_group": "R-3m", "property": "relaxed structure and formation energy", "method": {"name": "r²SCAN", "program": "dft", "known_error": "On compounds of Pa to Cm in our tests, with or without rVV10, it missed over 50 measured formation enthalpies by 0.07 to 0.08 eV per atom and 147 volumes by 2.2% on average. Its competing phases and elements may have used any of our builds. Put on one zero, their energies agreed within 0.13 meV per atom in nine of ten, but about one magnetic run in fifty ended in another state."}, "notes": ["A learned potential took the relaxation's first steps, and DFT finished it. No distortion of lower symmetry was looked for, except any that an order of spins or orbitals brings, so the crystal may be unstable against one.", "The values with spin–orbit coupling rest on a further run, with no atom moved and the spins started along c. All the others leave it out. With Pa to Cm we haven't tested the coupling's effect on the formation energy against measurement, and it can differ much between functionals and between programs.", "The hull is built from a list of measured and predicted phases of these elements, in the same method. Most of those were relaxed by a learned potential and then loosely by DFT, which in a few left the potential's cell as it was.", "In our tests the cohesive energies of Th to Cm missed by up to 1 eV per atom.", "The states at the Fermi level are averaged over about 0.1 eV.", "A label such as O1 counts that element's sites, in the structure's order.", "The formation energy is relative to bcc Rb, α-U, rhombohedral Sb and O₂ molecules.", "Our list of phases has no other structure of this formula, so none was compared.", "Uranium has no stable isotope, so this crystal is radioactive.", "Without a U, r²SCAN can turn an insulating oxide or halide with moments into a metal.", "r²SCAN can give a metal moments that are too large, or that the real one lacks, and can choose the wrong order."], "caution": "Some of these results are doubtful; see the notes after them.", "values": {"formation_energy_eV_per_atom": -1.973, "energy_above_hull_meV_per_atom": 50, "cohesive_energy_eV_per_atom": 4.68, "band_gap_eV": 0.0, "states_at_fermi_level_per_eV_per_atom": 0.36, "unenhanced_sommerfeld_coefficient_mJ_per_K2_per_mol_of_atoms": 0.86, "density_g_per_cm3": 5.51, "volume_Å3_per_atom": 16.17, "magnetic_order": "ferromagnetic", "kind_of_order_is_decided_in_this_method": false, "net_moment_μB_per_formula_unit": 1.0, "formation_energy_with_spin_orbit_eV_per_atom": -1.986, "band_gap_with_spin_orbit_eV": 0.0, "states_at_fermi_level_with_spin_orbit_per_eV_per_atom": 0.44, "dimensions_of_bonding": 3, "is_polar": false, "nearest_neighbours_Å": {"Sb–O": 1.96, "U–O": 2.06, "Rb–O": 3.05}, "neighbours": {"Rb": "15 O (3 at 3.05 and 12 at 3.44 to 3.67 Å) [3 more O at 4.21 Å]", "U": "6 O at 2.06 Å [UO₆ octahedron]", "Sb": "6 O (4 at 1.96 and 2 at 1.99 Å) [SbO₆ octahedron, angles 85 to 95°]", "O1": "1 Sb at 1.99 Å, 1 U at 2.06 Å and 3 Rb (1 at 3.44 and 2 at 3.67 Å)", "O2": "2 Sb at 1.96 Å (137° apart) and 2 Rb at 3.05 and 3.54 Å"}, "shortest_distances_of_other_pairs_Å": {"Sb–Sb": 3.64, "U–Sb": 3.8}, "lowest_mixture_of_other_formulas": [{"formula": "RbUSbO6", "space_group": "Imma", "share_of_atoms": 0.5, "formation_energy_eV_per_atom": -2.457, "structure_is_from": "Alexandria"}, {"formula": "Rb2Sb4O11", "space_group": "C2/m", "share_of_atoms": 0.472, "formation_energy_eV_per_atom": -1.681, "structure_is_from": "the Materials Project"}, {"formula": "O2", "space_group": "C2/m", "share_of_atoms": 0.028, "formation_energy_eV_per_atom": -0.028, "structure_is_from": "the Materials Project"}], "energy_above_that_mixture_meV_per_atom": 50}, "structure": {"cell": {"a": 7.288, "c": 18.981}, "sites": [["Rb", "6c", 0, 0, 0.3904], ["U", "3a", 0, 0, 0], ["Sb", "9d", 0.5, 0, 0.5], ["O", "18h", 0.1312, 0.8688, 0.9357], ["O", "18h", 0.1322, 0.8678, 0.1869]], "relaxed_in": "r²SCAN", "before_relaxation": {"source": "a calculated one from the Alexandria database", "space_group": "R-3m", "cell": {"a": 7.377, "c": 19.152}, "sites": [["Rb", "6c", 0, 0, 0.3875], ["U", "3a", 0, 0, 0], ["Sb", "9d", 0.5, 0, 0.5], ["O", "18h", 0.1304, 0.8696, 0.9358], ["O", "18h", 0.1333, 0.8667, 0.1885]]}}, "notes_on_the_results": {"notes": ["Through its 6 O, U shares corners with 6 Sb. Through its 6 O, Sb shares corners with 2 U and 4 Sb (Sb–O–Sb 137°). That count leaves out Rb.", "The magnetic order is undecided, since the lowest states are too close to rank with confidence.", "Its Fermi level lies about 0.2 eV below a gap of about 2.0 eV, with 1 hole between them for every 18 atoms."]}, "run_times": {"relaxation_and_ground_state": ["The learned potential PET-OMat, first guess at the structure, which DFT may not use (18 atoms): 10 s on 4 vCPUs (AMD EPYC).", "r²SCAN single point, 4 runs (18 atoms): from 8 s (98 k-points, light settings) to 25 s (98 k-points, spin-polarised, light settings) on 4 vCPUs (Intel Xeon), summing to 81 s.", "r²SCAN single point, 6 runs: from 5 s (18 atoms, 128 k-points, spin-polarised, light settings) to 35 s (36 atoms, 64 k-points, spin-polarised, light settings) on 16 vCPUs, summing to 1.7 min.", "r²SCAN relaxation, 2 runs (18 atoms, 5×5×5 k-mesh): 36 s (5 steps) and 83 s (spin-polarised, 6 steps) on 16 vCPUs (Intel Xeon).", "r²SCAN single point with band energies, 3 runs (18 atoms, 7×7×7 k-mesh, spin-polarised): from 32 s (bands at 20 k-points) to 39 s (bands at 101 k-points) on 16 vCPUs (Intel Xeon), summing to 1.8 min.", "r²SCAN single point with density of states (18 atoms, 4×4×4 k-mesh, 8×8×8 k-mesh for the density of states, spin-polarised): 24 s on 16 vCPUs (Intel Xeon).", "r²SCAN+SOC single point with density of states (18 atoms, 4×4×4 k-mesh, 8×8×8 k-mesh for the density of states): 72 s on 16 vCPUs (Intel Xeon).", "Together these used 2.0 vCPU-hours."]}}